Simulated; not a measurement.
{"formula": "Mg3HfPt4", "space_group": "Pmma", "property": "Bader charges", "method": {"name": "r²SCAN, with Bader's analysis of the density", "program": "our DFT code", "known_error": "In our tests on over 100 crystals, our DFT code's and VASP's mean charges of an element differed by 0.01 e in the median, and by about 0.3 e at most, in perchlorates, where our DFT code's match a calculation with all the electrons."}, "notes": ["A Bader charge is not an oxidation state: in a salt it's usually smaller, and in an alloy it also counts how the atoms share the space.", "Our own script averages the atoms' charges, and gives any maximum of the density on a bond between two like atoms of a non-metal or metalloid to those atoms.", "Electrons between the atoms, as in an electride, count as an atom's unless the density has a maximum there.", "The values leave out spin–orbit coupling."], "structure": {"cell": {"a": 9.297, "b": 5.933, "c": 4.711}, "sites": [["Mg", "2a", 0, 0, 0], ["Mg", "2e", 0.25, 0, 0.4338], ["Mg", "2f", 0.25, 0.5, 0.4485], ["Hf", "2b", 0, 0.5, 0], ["Pt", "4h", 0, 0.2467, 0.5], ["Pt", "4k", 0.25, 0.2458, 0.9298]], "relaxed_in": "r²SCAN", "starting_structure": "a calculated one from the Alexandria database"}, "values": {"mean_charges_e": {"Mg": 1.62, "Hf": 1.85, "Pt": -1.68}, "mean_basin_volumes_Å3": {"Mg": 5.2, "Hf": 12.5, "Pt": 25.4}}, "ground_state": {"method": "r²SCAN", "program": "our DFT code", "energy_above_hull_meV_per_atom": 0, "magnetic_order": "none"}, "run_times": {"this_property": ["Our DFT code, r²SCAN single point with Bader charges (16 atoms, 336 k-points): 18 s on 16 vCPUs (AMD EPYC)."]}}